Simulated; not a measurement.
{"formula": "C2H6N6O2", "space_group": "Cc", "property": "orbital make-up of the electronic states", "method": {"name": "r²SCAN+rVV10, with Löwdin's projections of the states", "program": "our DFT code", "known_error": "In our tests on 61 crystals, our DFT code and VASP agreed within 0.05 eV on a centre and 1 point on a share nine times in ten, but another choice of orbitals often changes a share by 10 to 60% of itself, and typically moves a centre by 0.1 eV, or by 0.3 for an early metal's d and 0.7 for a metal's p."}, "notes": ["Our DFT code projects the states on free atoms' orbitals, made orthogonal by Löwdin's method, and our own script averages over energy, so counts and shares are approximate.", "A shell's centre is the mean energy of the middle 80% of its filled states, over all its element's atoms, and its marks are the means around their 10% and 90% points. Its count includes its share of the bonds, so a formally empty shell has one too.", "Energies are from the valence-band top, and states are counted down to −12 eV. A shell may have gaps between its marks, so its centre is a mean and needn't be a level. Weight in a distant band can pull a mark far out, and the centre too.", "The shares of the highest filled and the lowest empty state are means over any states that are degenerate with them. Those within 0.3 eV can differ, since a flatter band nearby can outweigh that state.", "The rest of the states lies in shells that aren't named, such as most elements' outer s, or in no orbital, as between the atoms.", "The remaining notes are on the crystal's structure and ground state.", "In a crystal of molecules, the gap in r²SCAN+rVV10 was typically 35 to 45% narrower than by G₀W₀ in our tests."], "caution": "Some of these results are doubtful; see the notes after them.", "structure": {"cell": {"a": 3.649, "b": 16.912, "c": 8.975, "beta": 93}, "sites": [["C", "4a", 0, 0.0262, 0], ["C", "4a", 0.2194, 0.4045, 0.3334], ["H", "4a", 0.121, 0.0235, 0.5605], ["H", "4a", 0.139, 0.4253, 0.819], ["H", "4a", 0.1892, 0.3267, 0.7813], ["H", "4a", 0.2875, 0.299, 0.4658], ["H", "4a", 0.3112, 0.125, 0.2186], ["H", "4a", 0.3875, 0.1454, 0.4036], ["O", "4a", 0.0032, 0.2595, 0.2709], ["O", "4a", 0.2279, 0.1996, 0.5629], ["N", "4a", 0.0157, 0.0986, 0.0549], ["N", "4a", 0.0074, 0.3706, 0.8065], ["N", "4a", 0.0218, 0.388, 0.2035], ["N", "4a", 0.3236, 0.4791, 0.3647], ["N", "4a", 0.3392, 0.3574, 0.4475], ["N", "4a", 0.4209, 0.1851, 0.6815]], "relaxed_in": "r²SCAN+rVV10", "starting_structure": "a measured one from the Crystallography Open Database"}, "values": {"filled_shells": {"C 2p": {"electrons_per_atom": 2.2, "centre_eV": -5.47, "lower_mark_eV": -10.2, "upper_mark_eV": -1.5}, "H 1s": {"electrons_per_atom": 0.5, "centre_eV": -7.49, "lower_mark_eV": -10.2, "upper_mark_eV": -5.2}, "O 2p": {"electrons_per_atom": 4.5, "centre_eV": -3.4, "lower_mark_eV": -8.6, "upper_mark_eV": -0.9}, "N 2p": {"electrons_per_atom": 3.3, "centre_eV": -5.28, "lower_mark_eV": -9.5, "upper_mark_eV": -1.2}}, "shares_within_0.3_eV_of_the_valence_band_top_percent": {"N 2p": 65, "O 2p": 20, "C 2p": 14, "the rest": 1}, "shares_within_0.3_eV_of_the_conduction_band_bottom_percent": {"N 2p": 59, "O 2p": 31, "C 2p": 6, "H 1s": 1, "the rest": 3}, "shares_of_the_highest_filled_state_percent": {"N 2p": 65, "O 2p": 19, "C 2p": 14, "the rest": 1}, "shares_of_the_lowest_empty_state_percent": {"N 2p": 58, "O 2p": 30, "C 2p": 6, "H 1s": 1, "the rest": 4}}, "ground_state": {"method": "r²SCAN+rVV10", "program": "our DFT code", "energy_above_hull_meV_per_atom": 320, "magnetic_order": "none"}, "notes_on_the_results": {"notes": ["What a shell has below the lowest energy that is counted, as in the 2s bands of N, O and F, is left out, so its count can be short. That limit may run through a band here, so the marks and centres of C 2p and H 1s may depend on it.", "The remaining notes are on the crystal's structure and ground state.", "Its volume ends 6% smaller than in the measured structure from which it began. The calculation leaves out thermal and zero-point expansion."]}, "run_times": {"this_property": ["Our DFT code, r²SCAN+rVV10 single point with density of states (32 atoms, 147 k-points, 1,792-point k-mesh for the density of states): 1.8 min on 16 vCPUs (AMD EPYC)."]}}